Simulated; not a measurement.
{"formula": "Ca2NbPt3Si4", "space_group": "P-4m2", "property": "plasma frequency and Fermi velocity", "method": {"name": "r²SCAN", "program": "The DFT code and BoltzTraP2 26.3.1", "known_error": "In our tests on 28 metals, its plasma frequencies missed the measured ones by 13% in the median and were mostly too high, most of all in the magnets Fe and FeSn, at 1.7 and 2.6 times the measured."}, "notes": ["BoltzTraP2 interpolated the bands from 276 irreducible k-points. The sums over the Fermi surface are at 300 K, without spin–orbit coupling. The plasma frequency is Drude's, unscreened. All electrons are taken to have one mean free path λ, which isn't calculated. Correlations that make electrons heavier are left out."], "structure": {"cell": {"a": 4.131, "c": 10.52}, "sites": [["Ca", "2g", 0, 0.5, 0.2575], ["Nb", "1a", 0, 0, 0], ["Pt", "1b", 0.5, 0.5, 0], ["Pt", "2g", 0, 0.5, 0.6211], ["Si", "1c", 0.5, 0.5, 0.5], ["Si", "1d", 0, 0, 0.5], ["Si", "2g", 0, 0.5, 0.8556]], "relaxed_in": "r²SCAN", "starting_structure": "a calculated one from the Alexandria database"}, "values": {"plasma_frequency_eV": 3.31, "rms_fermi_velocity_1e5_m_per_s": 4.32, "resistivity_times_mean_free_path_1e-16_ohm_m2": 21.8, "lowest_plasma_frequency_eV": 1.1, "highest_plasma_frequency_eV": 3.98, "resistivity_times_mean_free_path_along_best_axis_1e-16_ohm_m2": 15.4, "resistivity_times_mean_free_path_along_worst_axis_1e-16_ohm_m2": 130}, "ground_state": {"method": "r²SCAN", "program": "dft", "energy_above_hull_meV_per_atom": 68, "magnetic_order": "none"}, "notes_on_the_results": {"notes": ["The plasma frequency is 3.98 eV in the ab plane and 1.10 along c, with a root mean square of 3.31. On their own k-mesh, these sums have 0.41 states per eV and atom at the Fermi level.", "The resistivity times λ is 15.4 × 10⁻¹⁶ Ω m² in the ab plane and 130 along c, with a harmonic mean of 21.8."]}, "run_times": {"this_property": ["r²SCAN single point with band energies (10 atoms, 256 k-points, bands at 50 k-points): 22 s on 4 vCPUs (AMD EPYC).", "r²SCAN single point with band energies, 4 runs (10 atoms, 256 k-points): from 8 s (bands at 126 k-points) to 17 s (bands at 320 k-points) on 16 vCPUs (AMD EPYC), summing to 49 s.", "BoltzTraP2, band interpolation and Boltzmann transport, 3 runs (10 atoms, 9 bands): from 4 s (50 irreducible k-points) to 5 s (276 irreducible k-points) on 4 vCPUs (AMD EPYC), summing to 13 s.", "Together these used 15 vCPU-minutes."]}}